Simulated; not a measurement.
{"formula": "TiSb2", "space_group": "I4/mcm", "property": "pair of antisites", "of": {"defect": "Sb and Ti on each other's sites", "charge": 0}, "method": {"name": "r²SCAN supercell, relaxed in a fixed cell", "program": "dft", "known_error": "It wasn't checked against measurement; in our tests larger cells changed it by up to 0.52 eV, and may change it by more where the two atoms aren't neighbours or leave their sites."}, "notes": ["Two nearby atoms of unlike elements, from among Sb and Ti, were exchanged in a supercell of 48 atoms that repeats every 11.1 Å, and all atoms were relaxed in the fixed cell.", "The values leave out spin–orbit coupling."], "caution": "The crystal's structure or ground state is in some doubt; see the notes after the results.", "values": {"energy_to_exchange_two_nearby_atoms_eV": 3.82}, "structure": {"cell": {"a": 6.695, "c": 5.804}, "sites": [["Ti", "4a", 0, 0, 0.25], ["Sb", "8h", 0.1518, 0.6518, 0]], "relaxed_in": "r²SCAN", "starting_structure": "a measured one from the Crystallography Open Database"}, "ground_state": {"method": "r²SCAN", "program": "dft", "energy_above_hull_meV_per_atom": 0, "magnetic_order": "none"}, "notes_on_the_results": {"notes": ["The pair is Sb–Ti (2.93 Å), whose exchange takes 3.82 eV.", "The mean distance to the atoms that were nearest to each site goes from 2.92 to 2.90 Å with Ti on Sb's site (3 Ti and 2 Sb, which end at 2.74 to 3.12 Å) and from 2.92 to 3.09 Å with Sb on Ti's site (3 Ti and 7 Sb, which end at 2.76 to 3.49 Å). Those atoms are each site's nearest before the swap, and needn't be so afterwards. The distances that shorten by 0.4 Å or more, to under 3.6 Å, are 2 Sb–Ti from 3.54 to 3.05 Å.", "A learned potential (PET-OMat) gave DFT its first guess, and found no other low minimum by pushing the atoms around this pair, leaving aside any in which it goes back.", "The remaining notes are on the crystal's structure and ground state.", "Learned potentials relaxed some other structures of this formula and put them higher, and DFT didn't calculate them, so one may still be lower."]}, "run_times": {"this_property": ["The learned potential PET-OMat, relaxations of a supercell with an antisite pair (48 atoms, 1 defect position): 33 s on 16 vCPUs (AMD EPYC).", "r²SCAN relaxation in a fixed cell, 2 runs (48 atoms, 3×3×3 k-mesh): 66 s (5 steps) and 2.2 min (4 steps) on 16 vCPUs.", "r²SCAN single point, 2 runs (48 atoms): 5.0 min (3×3×3 k-mesh, spin-polarised) and 5.0 min (144 k-points) on 16 vCPUs (Intel Xeon).", "r²SCAN single point, 2 runs (6 atoms): 3 s (6×6×6 k-mesh) and 17 s (1,152 k-points) on 4 vCPUs (AMD EPYC).", "Together these used 3.8 vCPU-hours.", "Its runs, timed or not, include those on the perfect crystal."]}}